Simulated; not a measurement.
{"formula": "CaHI", "space_group": "P4/nmm", "property": "spin–orbit splittings at the band edges", "method": {"name": "r²SCAN with spin–orbit coupling", "program": "dft", "known_error": "In our tests on 11 semiconductors with no atom heavier than tellurium, r²SCAN's split-off energies were typically 5% under the measured ones (in Carrier and Wei, arXiv:cond-mat/0403409), while its gaps are usually too narrow, and its spin splittings have had only one test against measurement (Sakano et al., arXiv:1205.3005)."}, "notes": ["The bands, and so the gap, were made self-consistent with spin–orbit coupling, with no atom moved.", "The crystal has an inversion, which with time reversal keeps every level twofold, so no band's spins are split.", "The remaining notes are on the crystal's structure and ground state.", "The gap in r²SCAN+rVV10 is typically 20 to 30% too narrow, by our tests.", "With spin–orbit coupling a gap in r²SCAN+rVV10 is usually too narrow, so it needn't be nearer the real one than the gap without."], "caution": "Some of these results are doubtful; see the notes after them.", "structure": {"origin_choice": 2, "cell": {"a": 4.002, "c": 8.773}, "sites": [["Ca", "2c", 0.25, 0.25, 0.1382], ["H", "2a", 0.75, 0.25, 0], ["I", "2c", 0.25, 0.25, 0.6826]], "relaxed_in": "r²SCAN+rVV10", "starting_structure": "a measured one from the Crystallography Open Database"}, "values": {"r²SCAN_gap_without_the_coupling_eV": 3.67, "r²SCAN_gap_with_the_coupling_eV": 3.47, "valence_top_at": "Z", "conduction_bottom_at": "M", "valence_spin_splitting_meV": 0, "valence_spin_splitting_coefficient_α_eV_Å": 0, "conduction_spin_splitting_meV": 0, "conduction_spin_splitting_coefficient_α_eV_Å": 0}, "ground_state": {"method": "r²SCAN+rVV10", "program": "dft", "energy_above_hull_meV_per_atom": 0, "magnetic_order": "none"}, "notes_on_the_results": {"notes": ["Without the coupling, the valence edge at Z has three levels within 442 meV. With it, the second pair of levels there lies 304 meV lower than the first, and the third 671 meV lower. The closest fit to one threefold level has a split-off energy of 421 meV. That doesn't count as a value, since levels so far apart may be unrelated, and fit by chance.", "Without the coupling, the conduction edge isn't a threefold level that lies clear of the other bands, so it gets no split-off energy.", "The remaining notes are on the crystal's structure and ground state.", "Its volume ends 5% smaller than in the measured structure from which it began. The calculation leaves out thermal and zero-point expansion."]}, "run_times": {"this_property": ["r²SCAN single point, 2 runs (6 atoms): 5 s (64 k-points) and 7 s (294 k-points) on 4 vCPUs (AMD EPYC).", "r²SCAN single point with band energies, 2 runs (6 atoms, 64 k-points): 5 s (bands at 13 k-points) and 9 s (bands at 65 k-points) on 4 vCPUs (AMD EPYC).", "r²SCAN+SOC single point with band energies (6 atoms, 64 k-points, with a search for the band edges over many further k-points): 7 s on 16 vCPUs (AMD EPYC).", "Together these used 3.6 vCPU-minutes."]}}